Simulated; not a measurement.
{"material": "amorphous Si₄₇H₂₉N₁₈C₆ at 2.487 g/cm³", "nominal_atomic_percent": {"C": 6.0, "H": 29.0, "N": 18.0, "Si": 47.0}, "how_its_cells_were_made": "Learned potentials (NEPs) cooled 6 melts of about 126 atoms (starting temperature 3100 to 3600 K) at 6.7 to 28 K/ps, at the stated density. Of several coolings of each, the amorphous one of lowest energy was annealed by the learned potential PET-MAD. The amorphous ones were 6 from NEP89. VASP, in r²SCAN+rVV10 without spin, then relaxed each glass's atoms at 0 K. Springs hindered gas molecules from forming while it was hot. The density is an input. So fast a quench leaves far more dangling bonds than a real film has, and the composition may really crystallise or unmix.", "remarks": ["Some of these results are doubtful; see the notes after them."], "cells": 6, "density": {"method": "It's an input.", "g_per_cm3": 2.49}, "pressure": {"method": "The static pressure at that density, in r²SCAN+rVV10 by our DFT code.", "known_error": "It was within 1.5 GPa of VASP's in 19 films. It depends on the quench, and isn't a prediction of a deposited film's stress.", "gpa": 7.6}, "thermal_conductivity": {"method": "Calculated by the harmonic theory of Allen and Feldman, in r²SCAN+rVV10 without spin, by our plane-wave PAW DFT code. That relaxed each cell's atoms again at its volume, to 0.003 eV/Å, and found its force constants by perturbation theory, at 500 eV and the k-point (¼, ¼, ¼). They were interpolated to 4×4×4 wavevectors, with the long-ranged forces of the Born charges. Those forces are left out in cells 1, 2, 3, 4 and 5, and the levels there are smeared by 0.05 eV. A mode's diffusivity sums its couplings to the others by the heat flux, and we gave that sum's delta function a Gaussian's standard deviation of 1.4 meV, which is four spacings of the lower half of the modes. The modes have Bose–Einstein statistics, and the structure is frozen at every temperature. Anharmonicity, the long free paths of sound waves, any electrons' heat and a film's interfaces are left out.", "known_error": "It failed its check, and can read far too low. For 17 films of silicon nitride, silicon and carbon at room temperature, it gave a median 0.7 of the measured value, and 0.4 to 1.0 for eight in ten. It told them apart no better than one constant does. Hydrogenated silicon came out at a third of the measured value, and a bulk diamond-like carbon at under a tenth. Three carbon films read 0.8 to 1.5 at room temperature, and 0.4 to 0.9 at 100 K.", "numerical_tests": "In tests on ten networks' cells, more k-points moved the value at 300 K by 1% or less, and the Born charges' forces by up to 3%. Twice the atoms raised silicon's by 11%. VASP's force constants, with our own sum, agreed within about 1% in one cell.", "cautions": ["Some of these results are doubtful; see the notes after them."], "at_300_k_w_per_m_k": 0.789, "its_standard_error_over_the_cells": 0.02, "by_cell_at_300_k_w_per_m_k": {"1": 0.832, "2": 0.775, "3": 0.728, "4": 0.778, "5": 0.866, "6": 0.754}, "thermal_diffusivity_at_300_k_mm2_per_s": 0.391, "by_temperature_w_per_m_k": {"100 K": 0.399, "150 K": 0.561, "200 K": 0.668, "250 K": 0.739, "300 K": 0.789, "400 K": 0.851, "500 K": 0.885, "600 K": 0.907}, "notes_on_the_results": {"cautions": ["In cells 1, 2, 3, 4 and 6, halving or doubling the Gaussian changes the value at 100 K by 10 to 12%.", "Cell 1: Its response to a field was very uneven, or off by over 10% by the program's estimate, so it was run again without the field.", "Cell 5: Its response to a field was very uneven, or off by over 10% by the program's estimate, so it was run again without the field."]}}, "minimum_thermal_conductivity": {"method": "Cahill and Pohl's formula, for comparison, with the speeds of sound from Voigt's averages of VASP's r²SCAN+rVV10 elastic constants. For those a learned potential proposed how the ions follow a strain.", "known_error": "For 17 films, the value at 300 K was a median 0.75 of the measured one, and 0.55 to 1.5 for eight in ten. It told them apart no better than one constant does.", "longitudinal_and_transverse_speeds_km_per_s": [8.35, 4.63], "at_300_k_w_per_m_k": 1.4, "at_high_temperature_w_per_m_k": 2.0}, "thermodynamics": {"method": "Our harmonic sums over the same r²SCAN+rVV10 modes of our DFT code, at constant volume.", "known_error": "They weren't checked against measurements. They leave out anharmonicity, expansion, the glass transition and the configurational entropy.", "heat_capacity_j_per_g_k": {"100 K": 0.259, "150 K": 0.431, "200 K": 0.581, "250 K": 0.708, "300 K": 0.812, "400 K": 0.968, "500 K": 1.07, "600 K": 1.15}, "vibrational_entropy_at_300_k_j_per_k_and_mole_of_atoms": 11.8, "zero_point_energy_mev_per_atom": 140.0}, "vibrations": {"method": "Our sums over the same harmonic r²SCAN+rVV10 modes and Allen–Feldman diffusivities of our DFT code, with the cells pooled. A participation ratio is 1 where all atoms share a mode's energy equally.", "known_error": "They weren't checked against measurements. In four cells of various glasses, VASP's wavenumbers agreed within about 5 cm⁻¹ (root mean square). So small a cell describes the lowest band poorly, and overstates a localised mode's participation ratio.", "columns": ["per cent of the modes", "their mean diffusivity in mm²/s", "per cent of the conductivity at 300 K", "their mean participation ratio at Γ", "per cent of the infrared intensity at Γ, by the Born charges of cell 6"], "by_wavenumber_per_cm": {"0 to 200": [14.5, 0.711, 46.8, 0.32, 1.0], "200 to 400": [21.9, 0.433, 37.8, 0.37, 3.4], "400 to 600": [19.0, 0.198, 11.6, 0.24, 10.2], "600 to 800": [13.0, 0.084, 2.3, 0.13, 22.7], "800 to 1000": [13.0, 0.081, 1.3, 0.12, 44.3], "1000 to 1200": [4.8, 0.048, 0.2, 0.07, 8.2], "1200 to 1400": [2.0, 0.005, 0.0, 0.04, 0.7], "1400 to 1600": [2.2, 0.007, 0.0, 0.04, 0.2], "1800 to 2000": [0.1, 0.0, 0.0, 0.01, 0.0], "2000 to 2200": [2.1, 0.001, 0.0, 0.01, 3.5], "2200 to 2400": [2.6, 0.001, 0.0, 0.01, 3.1], "2400 to 2600": [0.1, 0.0, 0.0, 0.01, 0.0], "2800 to 3000": [0.6, 0.0, 0.0, 0.01, 0.1], "3000 to 3200": [3.6, 0.001, 0.0, 0.02, 2.1], "3200 to 3400": [0.5, 0.0, 0.0, 0.01, 0.5], "3400 to 3600": [0.2, 0.0, 0.0, 0.01, 0.1]}}, "notes_on_the_results": {"remarks": ["The cells together hold free molecules, which a real film might lose: 2 CH4."]}, "run_times": ["r²SCAN+rVV10 relaxation, perturbation theory with a field and Allen–Feldman sums in our DFT code, 3 runs (127 to 128 atoms): 841 to 927 s each on 16 vCPUs (AMD EPYC).", "r²SCAN+rVV10 relaxation, perturbation theory and Allen–Feldman sums in our DFT code, 5 runs (123 to 128 atoms): 609 to 759 s each on 16 vCPUs (AMD EPYC)."]}